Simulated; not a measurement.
{"formula": "BiCdInCl6", "space_group": "P-31c", "property": "electric field gradients and quadrupole couplings", "method": {"name": "r²SCAN+rVV10", "program": "dft", "known_error": "In our tests on 74 crystals, 83 quadrupole couplings of various elements lay typically 10% from the measured ones, and within 25% four times in five, though small ones can be far off."}, "notes": ["The gradients are for atoms at rest. Vzz is the tensor's principal value of largest size. A coupling is the size of eQVzz/h, for the isotope's tabulated quadrupole moment Q (Stone, IAEA, INDC(NDS)-0833, 2021, and for Bi arXiv:2503.19488). The gradients are calculated with harder PAW data than usual, which can change the gradients at elements other than Bi by about a tenth.", "Spin–orbit coupling is left out, which can move the gradients at and beside Bi and In. In our tests it moved some heavy elements' by next to nothing, and Bi's in Bi₂Se₃ by over half.", "The remaining notes are on the crystal's structure and ground state.", "Without spin–orbit coupling, the gap in r²SCAN+rVV10 of a compound of Pb, Bi or Po can be far wider than the real one, as it is in PbTe and Bi₂Te₃.", "With spin–orbit coupling a gap in r²SCAN+rVV10 is usually too narrow, so it needn't be nearer the real one than the gap without."], "structure": {"cell": {"a": 6.943, "c": 13.209}, "sites": [["Bi", "2c", "1/3", "2/3", 0.25], ["Cd", "2d", "2/3", "1/3", 0.25], ["In", "2b", 0, 0, 0], ["Cl", "12i", 0.0096, 0.3757, 0.6337]], "relaxed_in": "r²SCAN+rVV10", "starting_structure": "a calculated one from the Alexandria database"}, "values": {"sites": {"Bi": {"Vzz_1e21_V_per_m2": 2.89, "asymmetry": 0.0, "Vzz_axis": "along c", "isotope": "209Bi", "quadrupole_coupling_size_MHz": 29.5, "highest_NQR_line_MHz": 4.92}, "Cd": {"Vzz_1e21_V_per_m2": -0.095, "asymmetry": 0.0}, "In": {"Vzz_1e21_V_per_m2": -0.138, "asymmetry": 0.0, "isotope": "115In", "quadrupole_coupling_size_MHz": 2.57, "highest_NQR_line_MHz": 0.428}, "Cl": {"Vzz_1e21_V_per_m2": -8.78, "asymmetry": 0.5, "isotope": "35Cl", "quadrupole_coupling_size_MHz": 17.4, "highest_NQR_line_MHz": 9.03}}}, "ground_state": {"method": "r²SCAN+rVV10", "program": "dft", "energy_above_hull_meV_per_atom": 82, "magnetic_order": "none"}, "notes_on_the_results": {"notes": ["By Löwdin's projections, Bi's p orbital along the axis of Vzz holds 0.60 electrons, and the two across it 0.61 each on average. These counts move charge from anions to cations, so they compare only between sites with like neighbours, and to about 0.03 electron. In our tests an imbalance of under 0.2 electron followed the gradient poorly."]}, "run_times": {"this_property": ["r²SCAN+rVV10 single point with electric field gradients (18 atoms, 75 k-points, 800 eV cutoff): 98 s on 4 vCPUs (Intel Xeon).", "r²SCAN+rVV10 single point (18 atoms, 75 k-points): 47 s on 4 vCPUs (Intel Xeon).", "Together these used 9.7 vCPU-minutes."]}}